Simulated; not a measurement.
{"formula": "KAlTiO4", "space_group": "P31c", "property": "relaxed structure and formation energy", "method": {"name": "r²SCAN", "program": "dft", "known_error": "On oxides and halides in our tests, it missed measured formation enthalpies by 0.07 eV per atom and volumes by 1% on average. Its competing phases and elements may have used any of our builds. Put on one zero, their energies agreed within 0.13 meV per atom in nine of ten, but about one magnetic run in fifty ended in another state."}, "notes": ["A learned potential took the relaxation's first steps, and DFT finished it. No distortion of lower symmetry was looked for, except any that an order of spins or orbitals brings, so the crystal may be unstable against one.", "The hull is built from a list of measured and predicted phases of these elements, in the same method. Most of those were relaxed by a learned potential and then loosely by DFT, which in a few left the potential's cell as it was.", "In our tests the cohesive energies of 22 transition metals missed by 0.4 eV per atom on average, and a compound carries its elements' errors in proportion.", "A label such as O1 counts that element's sites, in the structure's order.", "The formation energy is relative to bcc K, fcc Al, ω-Ti (lower in r²SCAN than its usual form) and O₂ molecules.", "Our list of phases has no other structure of this formula, so none was compared.", "In a wide-gap oxide of Ti, V, Nb, Ta, Mo or W, the gap in r²SCAN is typically 0 to 15% below the measured edge of absorption, by our tests."], "values": {"formation_energy_eV_per_atom": -3.05, "energy_above_hull_meV_per_atom": 16, "cohesive_energy_eV_per_atom": 5.98, "band_gap_eV": 4.99, "gap_is_direct": true, "least_direct_gap_eV": 4.99, "density_g_per_cm3": 2.58, "volume_Å3_per_atom": 16.37, "magnetic_order": "none", "dimensions_of_bonding": 3, "is_polar": true, "nearest_neighbours_Å": {"Al–O": 1.75, "Ti–O": 1.8, "K–O": 2.95}, "neighbours": {"K": "9 O (3 at 2.95, 3 at 3.09 and 3 at 3.12 Å)", "Al": "4 O at 1.75 Å [AlO₄ tetrahedron]", "Ti": "4 O (1 at 1.80 and 3 at 1.81 Å) [TiO₄ tetrahedron]", "O1": "1 Al at 1.75 Å, 1 Ti at 1.80 Å (Al–O–Ti 180°) and 3 K at 3.09 Å", "O2": "1 Al at 1.75 Å, 1 Ti at 1.81 Å (Al–O–Ti 133°) and 2 K at 2.95 and 3.12 Å"}, "shortest_distances_of_other_pairs_Å": {"Al–Ti": 3.27, "K–Al": 3.52, "K–Ti": 3.62}, "lowest_mixture_of_other_formulas": [{"formula": "K2Ti4O9", "space_group": "C2/m", "share_of_atoms": 0.536, "formation_energy_eV_per_atom": -3.116, "structure_is_from": "the Materials Project"}, {"formula": "KAlO2", "space_group": "Pbca", "share_of_atoms": 0.257, "formation_energy_eV_per_atom": -2.811, "structure_is_from": "the Materials Project"}, {"formula": "KAl11O17", "space_group": "P6_3/mmc", "share_of_atoms": 0.207, "formation_energy_eV_per_atom": -3.251, "structure_is_from": "the Materials Project"}], "energy_above_that_mixture_meV_per_atom": 16}, "structure": {"cell": {"a": 5.357, "c": 9.22}, "sites": [["K", "2a", 0, 0, 0], ["Al", "2b", "1/3", "2/3", 0.1813], ["Ti", "2b", "1/3", "2/3", 0.7968], ["O", "2b", "1/3", "2/3", 0.9918], ["O", "6c", 0.0062, 0.371, 0.2376]], "relaxed_in": "r²SCAN", "before_relaxation": {"source": "a calculated one, made by putting other elements into a structure from the Materials Project or the Crystallography Open Database and relaxing it with the learned potential PET-OMat", "space_group": "P31c", "cell": {"a": 5.441, "c": 9.344}, "sites": [["K", "2a", 0, 0, 0], ["Al", "2b", "1/3", "2/3", 0.1769], ["Ti", "2b", "1/3", "2/3", 0.7934], ["O", "2b", "1/3", "2/3", 0.9878], ["O", "6c", 0.0056, 0.3772, 0.2331]]}}, "notes_on_the_results": {"notes": ["Through its 4 O, Al shares corners with 4 Ti. Through its 4 O, Ti shares corners with 4 Al. That count leaves out K.", "No moments survive from a start with parallel spins.", "The band gap is direct, at Γ."]}, "run_times": {"relaxation_and_ground_state": ["r²SCAN single point, 2 runs (14 atoms): 9 s (196 k-points) and 16 s (48 k-points, spin-polarised) on 4 vCPUs (Intel Xeon).", "r²SCAN relaxation (14 atoms, 48 k-points, 4 steps): 7 s on 4 vCPUs (Intel Xeon 6975P-C).", "r²SCAN single point with band energies, 2 runs (14 atoms, 48 k-points): 4 s (bands at 3 k-points) and 9 s (bands at 51 k-points) on 4 vCPUs.", "Together these used 3.0 vCPU-minutes."]}}